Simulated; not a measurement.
{"formula": "C14H10N2O5Zn", "space_group": "P2/c", "property": "orbital make-up of the electronic states", "method": {"name": "r²SCAN+rVV10, with Löwdin's projections of the states", "program": "our DFT code", "known_error": "In our tests on 61 crystals, our DFT code and VASP agreed within 0.05 eV on a centre and 1 point on a share nine times in ten, but another choice of orbitals often changes a share by 10 to 60% of itself, and typically moves a centre by 0.1 eV, or by 0.3 for an early metal's d and 0.7 for a metal's p."}, "notes": ["Our DFT code projects the states on free atoms' orbitals, made orthogonal by Löwdin's method, and our own script averages over energy, so counts and shares are approximate.", "A shell's centre is the mean energy of the middle 80% of its filled states, over all its element's atoms, and its marks are the means around their 10% and 90% points. Its count includes its share of the bonds, so a formally empty shell has one too.", "What a shell has below the lowest energy that is counted, as in the 2s bands of N, O and F, is left out, so its count can be short.", "In our tests against measurement (in arXiv:1505.05245 and arXiv:2007.11150), r²SCAN put the d states of Zn and Cd 1.6 to 3.2 eV too high.", "Energies are from the valence-band top, and states are counted down to −12 eV, or −17 for Zn 3d. A shell may have gaps between its marks, so its centre is a mean and needn't be a level. Weight in a distant band can pull a mark far out, and the centre too.", "The shares of the highest filled and the lowest empty state are means over any states that are degenerate with them. Those within 0.3 eV can differ, since a flatter band nearby can outweigh that state.", "The rest of the states lies in shells that aren't named, such as most elements' outer s, or in no orbital, as between the atoms. Most metals' empty p shells aren't projected on, so their neighbours' counts and shares take in part of that weight.", "The remaining notes are on the crystal's structure and ground state.", "The gap in r²SCAN+rVV10 is typically 20 to 30% too narrow, by our tests."], "structure": {"cell": {"a": 14.438, "b": 6.375, "c": 6.872, "beta": 92.32}, "sites": [["N", "4g", 0.4602, 0.0347, 0.4785], ["H", "4g", 0.0286, 0.4076, 0.8481], ["H", "4g", 0.1754, 0.4722, 0.0578], ["H", "4g", 0.2904, 0.1204, 0.3953], ["H", "4g", 0.3341, 0.3927, 0.634], ["H", "4g", 0.4701, 0.3734, 0.099], ["Zn", "2e", 0, 0.1887, 0.25], ["C", "4g", 0.128, 0.0842, 0.9281], ["C", "4g", 0.2228, 0.1681, 0.9701], ["C", "4g", 0.2354, 0.3731, 0.038], ["C", "4g", 0.2994, 0.0389, 0.9474], ["C", "4g", 0.3244, 0.448, 0.0819], ["C", "4g", 0.3882, 0.1128, 0.9957], ["C", "4g", 0.4006, 0.3191, 0.0622], ["O", "2e", 0, 0.4971, 0.25], ["O", "4g", 0.0579, 0.1939, 0.9668], ["O", "4g", 0.1213, 0.097, 0.3537]], "relaxed_in": "r²SCAN+rVV10", "starting_structure": "a measured one from the Crystallography Open Database"}, "values": {"filled_shells": {"N 2p": {"electrons_per_atom": 3.1, "centre_eV": -4.07, "lower_mark_eV": -8.2, "upper_mark_eV": 0.0}, "H 1s": {"electrons_per_atom": 0.6, "centre_eV": -6.09, "lower_mark_eV": -9.8, "upper_mark_eV": -3.4}, "Zn 3d": {"electrons_per_atom": 9.9, "centre_eV": -4.85, "lower_mark_eV": -6.6, "upper_mark_eV": -3.0}, "C 2p": {"electrons_per_atom": 2.6, "centre_eV": -5.02, "lower_mark_eV": -9.6, "upper_mark_eV": -1.2}, "O 2p": {"electrons_per_atom": 4.9, "centre_eV": -4.2, "lower_mark_eV": -8.3, "upper_mark_eV": -1.4}}, "shares_within_0.3_eV_of_the_valence_band_top_percent": {"N 2p": 65, "C 2p": 14, "H 1s": 1, "the rest": 19}, "shares_within_0.3_eV_of_the_conduction_band_bottom_percent": {"C 2p": 52, "N 2p": 44, "O 2p": 1, "the rest": 3}, "shares_of_the_highest_filled_state_percent": {"N 2p": 67, "C 2p": 13, "H 1s": 1, "the rest": 19}, "shares_of_the_lowest_empty_state_percent": {"C 2p": 56, "N 2p": 40, "O 2p": 1, "the rest": 3}}, "ground_state": {"method": "r²SCAN+rVV10", "program": "our DFT code", "energy_above_hull_meV_per_atom": 231, "magnetic_order": "none"}, "run_times": {"this_property": ["Our DFT code, r²SCAN+rVV10 single point with density of states (64 atoms, 48 k-points, 288-point k-mesh for the density of states): 1.8 min on 16 vCPUs (AMD EPYC)."]}}